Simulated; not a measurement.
{"series": "Permittivity and gap: rutile TiO₂ with n times 1 Ce for Ti, in the lowest arrangement found, stress-free", "what_changes": "the share", "about": "These values are gathered from the members' own records, and the series may have further members that aren't given here. A pair of members is compared in the methods that have both. The methods disagree on it if two put it in opposite orders, each by more than any stated margin, and it's otherwise too close to tell if one is within that margin. Signs are counted likewise. A percentage is null where the mean size is within the margin. Agreement between methods doesn't show that they're right.", "quantities": [{"quantity": "1000 over the mean static permittivity"}, {"quantity": "the permittivity between fields of ±1 MV/cm along the most polarisable axis", "methods_and_checks": [{"for": ["n = 0"], "about": "DFT in VASP at 0 K, in small ordered cells, from structures that the learned potential PET-MAD proposed. Each functional has its own relaxations. Of the checks against measurements that bear on such cells, r²SCAN+rVV10 passed none and missed 1, as the members' records say."}, {"for": ["n = 1 in 16 formula units, Ti₁₅CeO₃₂", "n = 1 in 8 formula units, Ti₇CeO₁₆"], "about": "DFT in VASP at 0 K, in small ordered cells, from structures that the learned potential PET-MAD proposed. Each functional has its own relaxations. Of the checks against measurements that bear on such cells, r²SCAN+rVV10 passed none and missed 1, as the members' records say. A doped cell is one arrangement in one shape of cell, either of which can decide the sign of a change."}], "members": [{"member": "n = 0", "note": "Its own record lists a doubt.", "PBEsol": 415.0}, {"member": "n = 1 in 16 formula units, Ti₁₅CeO₃₂", "note": "The field switches it in r²SCAN+rVV10. Its own record lists a doubt.", "PBEsol": 363.0}, {"member": "n = 1 in 8 formula units, Ti₇CeO₁₆", "note": "Its own record lists a doubt.", "PBEsol": 145.0}], "agreement": {"margin": 8.2, "all methods": {"on_each_member's_sign": {"agree": 3, "disagree": 0}, "on_each_pair's_order": {"agree": 2, "disagree": 0, "too_close_to_tell": 1}}}}, {"quantity": "the gap, in eV", "methods_and_checks": [{"for": ["n = 0"], "about": "DFT in VASP at 0 K, in small ordered cells, from structures that the learned potential PET-MAD proposed. Each functional has its own relaxations, but for the hybrids and any G₀W₀, which are on the r²SCAN+rVV10 structures. Of the checks against measurements that bear on such cells, HSE06 passed 1 and missed none, as the members' records say."}, {"for": ["n = 1 in 16 formula units, Ti₁₅CeO₃₂", "n = 1 in 8 formula units, Ti₇CeO₁₆"], "about": "DFT in VASP at 0 K, in small ordered cells, from structures that the learned potential PET-MAD proposed. Each functional has its own relaxations, but for the hybrids and any G₀W₀, which are on the r²SCAN+rVV10 structures. Of the checks against measurements that bear on such cells, HSE06 passed 1 and missed none, as the members' records say. A doped cell is one arrangement in one shape of cell, either of which can decide the sign of a change."}], "members": [{"member": "n = 0", "note": "Its own record lists a doubt.", "PBEsol": 1.87, "HSE06": 3.4, "dielectric-dependent hybrid": 3.0, "G₀W₀": 3.56}, {"member": "n = 1 in 16 formula units, Ti₁₅CeO₃₂", "note": "Its own record lists a doubt.", "PBEsol": 1.88, "HSE06": 3.5, "dielectric-dependent hybrid": 3.11}, {"member": "n = 1 in 8 formula units, Ti₇CeO₁₆", "note": "Its own record lists a doubt.", "PBEsol": 1.81, "HSE06": 3.57, "dielectric-dependent hybrid": 3.2}], "agreement": {"margin": 0.02, "all methods": {"on_each_member's_sign": {"agree": 3, "disagree": 0}, "on_each_pair's_order": {"agree": 0, "disagree": 3}}}}]}